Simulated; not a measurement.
{"step": "CHNH2* → CNH2* + H*", "face": "Ru(10-15)", "about": "Part of a network of reactions for the thermal atomic layer deposition of Ru on itself. The slab was cut from the crystal at rev-vdW-DF2's lattice (a = 2.711, c = 4.276 Å), and is 7.2 Å thick, with its lowest 50% of atoms held. It has narrow (0001) terraces, between steps of both close-packed sorts. In rev-vdW-DF2's tests of this slab with Cl, CO and an adatom, a finer k-mesh than the energies' moved an energy of adsorption by up to 0.01 eV (0.6%), a wider cell (where the site was the same) by 0.01 eV (0.6%), and more held layers by 0.13 eV (7.0%), where the percentages are of those energies' mean size.", "method": "Plane-wave PAW DFT in our DFT code. rev-vdW-DF2 made the structures and vibrations, from starts that learned potentials proposed, and r²SCAN+rVV10, optB88-vdW and RPBE are single points on those structures. optB88-vdW is close kin to rev-vdW-DF2, so their agreement shows little, and RPBE has no dispersion, so it binds large fragments too weakly. A star marks what is adsorbed. Each fragment is alone in its cell on a clean face, where a film that grows is crowded and rough. Energies are electronic, with no zero-point energy unless they say so. The slab is Ru80, with its lowest 40 atoms held, in a cell of 1.35 nm² by 22.5 Å, with a dipole correction. Its k-mesh is 2×2 shifted for structures and 3×3 for energies, which are extrapolated from a Gaussian smearing of 0.2 eV. Each energy had a search for lower electronic states. rev-vdW-DF2's also tested for a magnet, and the other methods have spin only where it found one. Wavenumbers are with the slab held still, so by the reduced mass the stretch of a bond to one of its atoms is too low, by up to about half where that atom is much the lighter. Reactants and products are each at their lowest found, and apart, from runs that aren't among those timed here. Atoms count as bonded within 1.22 times the sum of their covalent radii plus 0.1 Å, and hollows of different stacking aren't told apart.", "search": "The learned potential PET-MAD began 18 scans and 40 guesses with the bonds half made, and refined the lowest, which it also tried at 24 other places. Another learned potential climbed from 32 copies of the lowest tops. DFT tried 3 of the lowest paths, and a lower one may exist. Moves between sites and conformers are taken to be faster than the step. One calculator jumped between all these structures, which is the likely cause of any warning on its trajectory's energy.", "known_errors": ["Against 15 barriers of small molecules on Ru, Rh, Ir and NiAl, derived from measurements (three are those of functionals that match molecular beams, one of them RPBE), the mean absolute error was 0.41 eV (46% of the mean size) in rev-vdW-DF2, 0.50 (55%) in r²SCAN+rVV10, 0.35 (39%) in optB88-vdW and 0.16 (18%) in RPBE. On average rev-vdW-DF2 put the 7 from the gas 0.56 eV (77%) too low, the 5 splittings on the surface 0.29 eV (31%) too low and the 3 recombinations 0.28 eV (22%) too high. In rev-vdW-DF2, 29 differences between them of over 0.2 eV (0.87 on average) were 58% off, and 86% had the right sign. So rev-vdW-DF2 missed our pass mark (0.2 eV and 25%, with differences under 50% off and 85% right in sign). RPBE met it. Trends between faces are barely tested. No measured case had a halogen, a precursor or a large ligand, or was on Mo or a silicide.", "A random 162 steps were searched again on PET-MAD alone, about three times as hard and from another seed. In rev-vdW-DF2 its top was over 0.1 eV lower (about 14% of a typical barrier) in 24, and that much higher in 11. Only 10 of the lower ones were converged saddles that lead to the products, and those were at most 0.5 eV lower.", "As a test of the program alone, VASP made r²SCAN+rVV10 single points on the same structures for 1099 steps of smaller fragments without spin. Its barriers differed from our DFT code's by a mean 0.004 eV (0.6% of their mean size), and by at most 0.03."], "outcome": "The top is a saddle that was converged on DFT's forces, with a negative curvature along its mode. DFT relaxations from its two sides gave the structures before and after it. Those could stop at 0.05 eV/Å, so either may be a shelf and no true minimum.", "top_above_the_reactants_eV": {"rev-vdW-DF2": 0.24, "r²SCAN+rVV10": 0.2, "optB88-vdW": 0.37, "RPBE": 0.49, "range": "0.29 eV, 89% of their mean size (0.17 eV without RPBE)"}, "reaction_energy_eV": {"rev-vdW-DF2": -0.61, "r²SCAN+rVV10": -0.69, "optB88-vdW": -0.51, "RPBE": -0.39, "range": "0.30 eV, 55% of their mean size (0.18 eV without RPBE)", "signs": "agree"}, "rates": {"about": "By transition-state theory, at kT/h over the highest in free energy of the top and the two sides, with no tunnelling, diffusion or count of equivalent paths. Where two fragments meet, a constant is per site, and is to be multiplied by both coverages. The adsorbate's atoms vibrate harmonically on a rigid slab, with imaginary modes and those under 50 cm⁻¹ raised to that, which understates the entropy of what is loosely bound.", "°C": [200, 300, 400], "forward": {"rev-vdW-DF2_zero_point_change_to_the_top_eV": -0.16, "rev-vdW-DF2_prefactor_over_the_top_at_300_°C_per_s": "5.0e+12", "log10_rate_constant_per_s": {"rev-vdW-DF2": [11.8, 12.0, 12.1], "r²SCAN+rVV10": [12.1, 12.3, 12.4], "optB88-vdW": [10.4, 10.8, 11.2], "RPBE": [9.1, 9.7, 10.2], "range": [3.0, 2.6, 2.2], "range_without_RPBE": [1.7, 1.5, 1.2]}}, "backward": {"rev-vdW-DF2_zero_point_change_to_the_top_eV": -0.03, "rev-vdW-DF2_prefactor_over_the_top_at_300_°C_per_s": "7.2e+12", "log10_rate_constant_per_s": {"rev-vdW-DF2": [4.1, 5.6, 6.7], "r²SCAN+rVV10": [3.6, 5.3, 6.4], "optB88-vdW": [3.8, 5.4, 6.5], "RPBE": [3.7, 5.4, 6.5], "range": [0.5, 0.3, 0.3], "range_without_RPBE": [0.5, 0.3, 0.3]}}}, "in_rev-vdW-DF2": {"apart": {"CHNH2*": "C to 2 Ru; N to 1 Ru", "CNH2*": "C to 4 Ru; N to 1 Ru", "H*": "H to 2 Ru"}, "along_the_path": {"before": {"eV_against_the_top_on_the_structures_mesh": -0.03, "parting_C1–H2_Å": 1.25, "bonded": "C to 4 Ru; H to 2 Ru; N to 1 Ru"}, "top": {"eV_against_the_top_on_the_structures_mesh": 0.0, "parting_C1–H2_Å": 1.45, "bonded": "C to 4 Ru; H to 2 Ru; N to 1 Ru"}, "after": {"eV_against_the_top_on_the_structures_mesh": -0.82, "parting_C1–H2_Å": 2.94, "bonded": "C to 4 Ru; H to 3 Ru; N to 1 Ru"}}, "at_the_top": {"bonds_to_the_slab_Å": {"C1–Ru(s)": [2.1, 2.1, 2.37, 2.37], "H2–Ru(s)": [1.88, 1.88], "N3–Ru(s)": [2.24]}, "own_bonds_Å": {"C1–N3": 1.46, "N3–H4": 1.03, "N3–H5": 1.03}, "bader_charge_e": -0.5, "bader_charges_e": {"C1": -0.16, "H2": -0.12, "N3": -0.99, "H4": 0.38, "H5": 0.38}, "work_function_eV": {"clean": 4.87, "with_it": 4.55}, "d_band_centre_of_the_bonded_atoms_when_clean_eV": -1.45, "largest_move_of_a_slab_atom_Å": 0.06, "wavenumbers_cm-1": "605i 200 218 352 399 497 603 783 872 1015 1107 1304 1539 3294 3385", "structure_Å": "C1 0.00 0.00 0.08; H2 1.15 0.13 0.94; N3 -1.11 -0.12 1.01; H4 -1.09 -0.97 1.59; H5 -1.27 0.71 1.59; Ru(s) -0.45 1.33 -1.49; Ru(s) -0.16 -1.40 -1.48; Ru(s) 1.79 1.54 -0.12; Ru(s) 2.08 -1.12 -0.12; Ru(s) -2.55 -0.28 -0.70"}}, "run_times": ["a search for a fragment's poses with the learned potential PET-MAD (85 atoms): 256 s on 16 vCPUs (Intel Xeon).", "a search for a step's saddles with the learned potential PET-MAD (85 atoms): 809 s on 16 vCPUs (AMD EPYC).", "rev-vdW-DF2 search for a saddle and its ends in our DFT code, with the learned potential PET-MAD choosing the steps (85 atoms): 726 s on 16 vCPUs (AMD EPYC).", "rev-vdW-DF2 relaxation of a slab in our DFT code (80 atoms): 45 s on 16 vCPUs (AMD EPYC).", "rev-vdW-DF2 single point on a slab in our DFT code, with a search for lower electronic states, 3 runs (80 to 85 atoms): 29 to 565 s each on 16 vCPUs (AMD EPYC, Intel Xeon).", "r²SCAN+rVV10 single point on a slab in our DFT code, with a search for lower electronic states, 2 runs (80 to 85 atoms): 156 to 204 s each on 16 vCPUs (AMD EPYC).", "optB88-vdW single point on a slab in our DFT code, with a search for lower electronic states, 2 runs (80 to 85 atoms): 54 to 80 s each on 16 vCPUs (AMD EPYC).", "RPBE single point on a slab in our DFT code, with a search for lower electronic states, 2 runs (80 to 85 atoms): 37 to 75 s each on 16 vCPUs (AMD EPYC, Intel Xeon).", "searches for saddles and their ends with a learned potential, and not DFT (85 atoms): 25 s on one shared H100.", "rev-vdW-DF2 force constants of an adsorbate by finite differences in our DFT code (85 atoms): 2,267 s on 16 vCPUs (Intel Xeon)."]}